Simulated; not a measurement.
{"formula": "C15H16N2", "space_group": "P-1", "property": "band gap under pressure", "method": {"name": "r²SCAN+rVV10, from cells of slightly less and more volume with the shape and atoms relaxed, at 0 K", "program": "dft", "known_error": "In our tests of r²SCAN on nine mostly stiff crystals without moments, the gap's dE/d ln V was on average 1.0 eV from the measured one and its dE/dP 7 meV per GPa, though a soft crystal's error per GPa can be many times that."}, "notes": ["Its molecules, chains or layers are only weakly bound to one another, so the modulus, and any slope per GPa, is rough.", "The remaining notes are on the crystal's structure and ground state.", "In a crystal of molecules, the gap in r²SCAN+rVV10 was typically 35 to 45% narrower than by G₀W₀ in our tests."], "caution": "Some of these results are doubtful; see the notes after them.", "structure": {"cell": {"a": 5.883, "b": 9.888, "c": 10.137, "alpha": 86.43, "beta": 83.13, "gamma": 83.77}, "sites": [["C", "2i", 0.0094, 0.0685, 0.2874], ["C", "2i", 0.0594, 0.2009, 0.9119], ["C", "2i", 0.0859, 0.2487, 0.4712], ["C", "2i", 0.1043, 0.4287, 0.8146], ["C", "2i", 0.1234, 0.808, 0.5141], ["C", "2i", 0.1262, 0.5343, 0.1407], ["C", "2i", 0.1568, 0.8997, 0.6072], ["C", "2i", 0.1739, 0.7627, 0.0479], ["C", "2i", 0.1947, 0.2951, 0.8438], ["C", "2i", 0.2165, 0.1271, 0.2725], ["C", "2i", 0.2477, 0.5285, 0.7355], ["C", "2i", 0.2552, 0.217, 0.3669], ["C", "2i", 0.2639, 0.6279, 0.0738], ["C", "2i", 0.3052, 0.7714, 0.402], ["C", "2i", 0.4605, 0.8283, 0.8906], ["H", "2i", 0.0199, 1.0033, 0.7836], ["H", "2i", 0.1337, 0.0982, 0.9355], ["H", "2i", 0.1189, 0.3172, 0.5447], ["H", "2i", 0.1983, 0.43, 0.1599], ["H", "2i", 0.2451, 0.52, 0.6284], ["H", "2i", 0.2296, 0.7613, 0.3103], ["H", "2i", 0.1814, 0.6331, 0.7574], ["H", "2i", 0.3148, 0.9488, 0.5964], ["H", "2i", 0.4036, 0.6735, 0.4238], ["H", "2i", 0.3749, 0.264, 0.8131], ["H", "2i", 0.3534, 0.0102, 0.1111], ["H", "2i", 0.4181, 0.26, 0.3613], ["H", "2i", 0.4276, 0.5105, 0.7549], ["H", "2i", 0.4275, 0.8479, 0.384], ["H", "2i", 0.4454, 0.5987, 0.045], ["H", "2i", 0.4636, 0.731, 0.8448], ["N", "2i", 0.3117, 0.8628, 0.9901], ["N", "2i", 0.3795, 0.0913, 0.1645]], "relaxed_in": "r²SCAN+rVV10", "starting_structure": "a measured one from the Crystallography Open Database"}, "values": {"gap_slope_with_pressure_meV_per_GPa": -80.8, "gap_slope_with_log_volume_eV": 0.9, "least_direct_gap_slope_with_log_volume_eV": 0.79, "hydrostatic_bulk_modulus_GPa": 11.2}, "ground_state": {"method": "r²SCAN+rVV10", "program": "dft", "energy_above_hull_meV_per_atom": 139, "band_gap_eV": 3.0, "magnetic_order": "none"}, "notes_on_the_results": {"notes": ["With 2% less and more volume (steps of 0.02 in ln V), and the shape and atoms relaxed, the pressure changes by +0.24 and −0.20 GPa, which is a bulk modulus of 11.2 GPa. Each 1% of volume changes a by 0.37%, b by 0.32% and c by 0.36%, and the angles too.", "The r²SCAN+rVV10 gap changes by −18 meV when squeezed and by +18 meV when stretched, so dE/d ln V is 0.90 eV and dE/dP is −80.8 meV per GPa.", "The least direct gap changes by −16 meV when squeezed and by +15 meV when stretched, so its dE/d ln V is 0.79 eV and its dE/dP is −71.0 meV per GPa.", "A slope of under 1 eV in the volume is within the method's error, so even its sign is unsure.", "The remaining notes are on the crystal's structure and ground state.", "Its volume ends 9% smaller than in the measured structure from which it began. The calculation leaves out thermal and zero-point expansion."]}, "run_times": {"this_property": ["r²SCAN+rVV10 relaxation in a fixed cell, 11 runs (66 atoms, 72 k-points): from 10 s (1 step) to 2.6 min (10 steps) on 16 vCPUs, summing to 11 min.", "r²SCAN+rVV10 single point with band energies, 3 runs (66 atoms, 16 k-points, bands at 39 k-points): 8 to 9 s each on 16 vCPUs (AMD EPYC), summing to 26 s.", "Together these used 3.0 vCPU-hours."]}}